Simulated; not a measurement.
{"formula": "Cs4Pd(PO4)2", "space_group": "P-1", "property": "spin–orbit splittings at the band edges", "method": {"name": "r²SCAN with spin–orbit coupling", "program": "dft", "known_error": "In our tests on 11 semiconductors with no atom heavier than tellurium, r²SCAN's split-off energies were typically 5% under the measured ones (in Carrier and Wei, arXiv:cond-mat/0403409), while its gaps are usually too narrow, and its spin splittings have had only one test against measurement (Sakano et al., arXiv:1205.3005)."}, "notes": ["The bands, and so the gap, were made self-consistent with spin–orbit coupling, with no atom moved.", "The crystal has an inversion, which with time reversal keeps every level twofold, so no band's spins are split.", "Coordinates of k are in the reciprocal axes of the conventional cell.", "The remaining notes are on the crystal's structure and ground state.", "In our tests on compounds of Rh, Ir, Pd, Pt or Au with oxygen or a halogen, the gap in r²SCAN was typically 30 to 50% narrower than HSE06's, which may itself be too wide."], "caution": "The crystal's structure or ground state is in some doubt; see the notes after the results.", "values": {"r²SCAN_gap_without_the_coupling_eV": 2.41, "r²SCAN_gap_with_the_coupling_eV": 2.39, "valence_top_at": "zone-boundary point k = (0.5, 0.5, 0.5)", "conduction_bottom_at": "zone-boundary point k = (0, 0.5, 0.5)", "valence_spin_splitting_meV": 0, "valence_spin_splitting_coefficient_α_eV_Å": 0, "conduction_spin_splitting_meV": 0, "conduction_spin_splitting_coefficient_α_eV_Å": 0}, "structure": {"cell": {"a": 6.305, "b": 7.205, "c": 7.717, "alpha": 81.78, "beta": 71.82, "gamma": 72.71}, "sites": [["Cs", "2i", 0.2912, 0.7745, 0.5095], ["Cs", "2i", 0.3266, 0.3004, 0.1111], ["Pd", "1a", 0, 0, 0], ["P", "2i", 0.1367, 0.2467, 0.722], ["O", "2i", 0.1172, 0.7636, 0.161], ["O", "2i", 0.1791, 0.2173, 0.5223], ["O", "2i", 0.1897, 0.4284, 0.7545], ["O", "2i", 0.2832, 0.0602, 0.813]], "relaxed_in": "r²SCAN", "starting_structure": "a calculated one from the Open Quantum Materials Database"}, "ground_state": {"method": "r²SCAN", "program": "dft", "energy_above_hull_meV_per_atom": 0, "magnetic_order": "none"}, "notes_on_the_results": {"notes": ["Without the coupling, neither edge is a threefold level that lies clear of the other bands, so no split-off energy is given.", "The remaining notes are on the crystal's structure and ground state.", "The crystal's relaxation moved far from the starting structure."]}, "run_times": {"this_property": ["r²SCAN+SOC single point with band energies (15 atoms, 36 k-points, with a search for the band edges over many further k-points): 16 s on 16 vCPUs (AMD EPYC)."]}}